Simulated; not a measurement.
{"formula": "CeNi(PO4)2", "space_group": "P-3m1", "property": "relaxed structure and formation energy", "method": {"name": "r²SCAN+U (U = 1 eV on Ce and 2.4 eV on Ni)", "program": "dft", "known_error": "On oxides and halides of Ce and uranium in our tests, it missed measured formation enthalpies by 0.04 eV per atom on average."}, "notes": ["A learned potential took the relaxation's first steps, and DFT finished it. No distortion of lower symmetry was looked for, except any that an order of spins or orbitals brings, so the crystal may be unstable against one.", "The hull is built from a list of measured and predicted phases of these elements, in the same method. Most of those were relaxed by a learned potential and then loosely by DFT, which in a few left the potential's cell as it was.", "The energies of the metals with a U, and of O₂, F₂ and Cl₂, each have a shift that is fitted to measured formation enthalpies.", "A label such as O1 counts that element's sites, in the structure's order.", "The formation energy is relative to Ce's fitted energy, Ni's fitted energy, black P (measured enthalpies usually start from red P or else from white P, which lies higher) and O₂'s fitted energy.", "Our list of phases has no other structure of this formula, so none was compared.", "Its gap is called direct or indirect in the zone of the magnetic cell, which is twice as large as the crystal's primitive cell and folds its bands.", "In our tests on oxides of divalent Mn or Ni, the gap in r²SCAN with a U was mostly too narrow, by up to 1.8 eV.", "r²SCAN+U can choose the wrong magnetic order, or give one to a crystal that really has none."], "values": {"formation_energy_eV_per_atom": -2.606, "energy_above_hull_meV_per_atom": 50, "band_gap_eV": 1.12, "gap_is_direct": true, "least_direct_gap_eV": 1.12, "density_g_per_cm3": 4.4, "volume_Å3_per_atom": 12.23, "magnetic_order": "antiferromagnetic", "kind_of_order_is_decided_in_this_method": true, "net_moment_μB_per_formula_unit": 0.0, "dimensions_of_bonding": 3, "is_polar": false, "nearest_neighbours_Å": {"P–O": 1.53, "Ni–O": 2.03, "Ce–O": 2.39}, "neighbours": {"Ce": "12 O (6 at 2.39 and 6 at 2.94 Å)", "Ni": "6 O at 2.03 Å [NiO₆ octahedron, angles 78 to 102°]", "P": "4 O at 1.53 Å", "O1": "1 P at 1.53 Å and 3 Ce at 2.94 Å", "O2": "1 P at 1.53 Å, 1 Ni at 2.03 Å (P–O–Ni 155°) and 1 Ce at 2.39 Å"}, "shortest_distances_of_other_pairs_Å": {"Ce–P": 3.26, "Ce–Ni": 3.27}, "lowest_mixture_of_other_formulas": [{"formula": "Ce2O(PO4)2", "space_group": "Cmce", "share_of_atoms": 0.542, "formation_energy_eV_per_atom": -3.128, "structure_is_by_analogy": true}, {"formula": "Ni2P2O7", "space_group": "P2_1/c", "share_of_atoms": 0.458, "formation_energy_eV_per_atom": -2.1, "structure_is_from": "the Materials Project"}], "energy_above_that_mixture_meV_per_atom": 50}, "structure": {"cell": {"a": 5.09, "c": 6.542}, "sites": [["Ce", "1a", 0, 0, 0], ["Ni", "1b", 0, 0, 0.5], ["P", "2d", "1/3", "2/3", 0.216], ["O", "2d", "1/3", "2/3", 0.9822], ["O", "6i", 0.1679, 0.8321, 0.2875]], "relaxed_in": "r²SCAN+U (U = 1 eV on Ce and 2.4 eV on Ni)", "before_relaxation": {"source": "a calculated one from the Alexandria database", "space_group": "P-3m1", "cell": {"a": 5.132, "c": 6.61}, "sites": [["Ce", "1a", 0, 0, 0], ["Ni", "1b", 0, 0, 0.5], ["P", "2d", "1/3", "2/3", 0.2154], ["O", "2d", "1/3", "2/3", 0.9822], ["O", "6i", 0.1679, 0.8321, 0.2871]]}}, "notes_on_the_results": {"notes": ["The lowest orders that were compared lie within 1 meV per magnetic atom of each other, so in this method the crystal would order only below about 10 K, if at all, unless other pairs of spins couple more strongly.", "Through its 12 O, Ce shares faces with 2 Ni, and edges with 6 Ce and 6 P. Through its 6 O, Ni shares faces with 2 Ce, and corners with 6 P. Through its 4 O, P shares edges with 3 Ce, and corners with 3 Ni.", "The relaxed crystal is itself among the listed phases, one from Alexandria.", "Occupations of the f and d shells' natural orbitals, out of 1 for each spin, with U = 1 eV on Ce and 2.4 eV on Ni: Ce, 0.13 × 2, 0.04 × 3, 0.03, 0.02 in both spins; Ni, majority 1.00 × 2, 0.99 × 3 and minority 1.00 × 2, 0.99, 0.11 × 2."]}, "run_times": {"relaxation_and_ground_state": ["The learned potential PET-OMat, first guess at the structure, which DFT may not use (12 atoms): 7 s on 4 vCPUs (AMD EPYC).", "r²SCAN+U single point, 8 runs: from 14 s (12 atoms, 48 k-points, light settings) to 53 s (12 atoms, 288 k-points, spin-polarised) on 4 vCPUs (Intel Xeon), summing to 3.8 min.", "r²SCAN+U single point (24 atoms, 144 k-points, spin-polarised): 70 s on 16 vCPUs (Intel Xeon).", "r²SCAN+U relaxation (12 atoms, 100 k-points, spin-polarised, 5 steps): 18 s on 16 vCPUs (AMD EPYC).", "r²SCAN+U single point with band energies, 2 runs (24 atoms, 144 k-points, spin-polarised): 35 s (bands at 20 k-points) and 76 s (bands at 92 k-points) on 16 vCPUs (Intel Xeon).", "Together these used 69 vCPU-minutes."]}}